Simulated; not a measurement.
{"formula": "BaAu2SnS4", "space_group": "C222_1", "property": "self-trapping of a carrier as a small polaron", "of": {"carrier": "hole"}, "method": {"name": "r²SCAN+rVV10 supercell at one k-point, searched from several distortions in PBEsol, with the carrier's self-interaction avoided by taking its energy from an orbital of the distorted, neutral cell and its forces from a run with a twentieth of it", "program": "VASP 6.6.1, with our DFT code for the permittivities", "known_error": "In 34 cases in oxides and halides, of which only three were free holes, it agreed with measurement on whether a carrier traps itself."}, "notes": ["A starting distortion around a single atom was calculated for Au and S, and for no other element.", "Only a few of the crystal's bonds and sites were distorted, so a trap elsewhere isn't ruled out.", "The values leave out spin–orbit coupling."], "caution": "The crystal's structure or ground state is in some doubt; see the notes after the results.", "structure": {"cell": {"a": 6.709, "b": 10.991, "c": 10.955}, "sites": [["Ba", "4b", 0, 0.2201, 0.25], ["Au", "8c", 0.003, 0.0932, 0.5971], ["Sn", "4a", 0.499, 0, 0], ["S", "8c", 0.2152, 0.3222, 0.0055], ["S", "8c", 0.2137, 0.4885, 0.3202]], "relaxed_in": "r²SCAN+rVV10", "starting_structure": "a calculated one from the Open Quantum Materials Database"}, "values": {"trapping_energy_eV": 0.0}, "ground_state": {"method": "r²SCAN+rVV10", "program": "our DFT code", "energy_above_hull_meV_per_atom": 0, "magnetic_order": "none"}, "notes_on_the_results": {"notes": ["The supercell has 48 atoms, and its images lie 11.0 Å apart. In that cell, at one mean-value k-point, away from Γ, VASP relaxed six starting distortions with PBEsol, in which none bound the hole, and then the likeliest of them with r²SCAN+rVV10. In r²SCAN+rVV10, at that k-point, the undistorted cell's highest filled orbital is 72% on Au and 25% on S, counting only what lies within spheres about the atoms.", "No self-trapped hole was found. From the likeliest starting structure it spread too far to count as localised in both functionals, even when the forces that it exerts on the atoms were artificially increased. So the trapping energy is given as 0. A large polaron, wider than the cell, isn't ruled out.", "The remaining notes are on the crystal's structure and ground state.", "At its size, the gap in r²SCAN+rVV10 is typically 20 to 40% too narrow, by our tests, and can be under half the real one."]}, "run_times": {"this_property": ["Our DFT code, r²SCAN single point, 2 runs (16 atoms): 16 s (32 k-points) and 35 s (108 k-points) on 4 vCPUs (AMD EPYC).", "Our DFT code, r²SCAN single point with band energies (16 atoms, 32 k-points, bands at 54 k-points): 18 s on 16 vCPUs (AMD EPYC).", "Our DFT code, r²SCAN single point with band energies (16 atoms, 32 k-points, bands at 8 k-points): 47 s on 4 vCPUs (Intel Xeon).", "Our DFT code, r²SCAN DFPT Γ-point phonons, permittivity and Born charges with their ground state (16 atoms, 75 k-points, further k-points of its own for the field's response): 2.8 min on 16 vCPUs (AMD EPYC)."]}}